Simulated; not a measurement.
{"formula": "Rb2SnO2", "space_group": "P2_12_12_1", "property": "spin–orbit splittings at the band edges", "method": {"name": "r²SCAN with spin–orbit coupling", "program": "dft", "known_error": "In our tests on 11 semiconductors with no atom heavier than tellurium, r²SCAN's split-off energies were typically 5% under the measured ones (in Carrier and Wei, arXiv:cond-mat/0403409), while its gaps are usually too narrow, and its spin splittings have had only one test against measurement (Sakano et al., arXiv:1205.3005)."}, "notes": ["The bands, and so the gap, were made self-consistent with spin–orbit coupling, with no atom moved.", "Coordinates of k are in the reciprocal axes of the conventional cell.", "The remaining notes are on the crystal's structure and ground state.", "The gap in r²SCAN is typically 20 to 30% too narrow, by our tests."], "values": {"r²SCAN_gap_without_the_coupling_eV": 2.54, "r²SCAN_gap_with_the_coupling_eV": 2.54, "valence_top_at": "Γ", "conduction_bottom_at": "near k = (0, 0, 0.17)", "valence_spin_splitting_meV": 0, "valence_spin_splitting_coefficient_α_eV_Å": 0.06, "conduction_spin_splitting_meV": 19, "conduction_spin_splitting_coefficient_α_eV_Å": 0.1}, "structure": {"cell": {"a": 5.776, "b": 7.503, "c": 11.277}, "sites": [["Rb", "4a", -0.0092, 0.107, 0.417], ["Rb", "4a", -0.0055, 0.6443, 0.7615], ["Sn", "4a", -0.0056, 0.6105, 0.4421], ["O", "4a", -0.0171, 0.4169, 0.564], ["O", "4a", 0.1527, 0.8028, 0.5475]], "relaxed_in": "r²SCAN", "starting_structure": "a measured one from the Crystallography Open Database"}, "ground_state": {"method": "r²SCAN", "program": "dft", "energy_above_hull_meV_per_atom": 0, "magnetic_order": "none"}, "notes_on_the_results": {"notes": ["Without the coupling, neither edge is a threefold level that lies clear of the other bands, so no split-off energy is given.", "Spins at the valence edge: the band's two branches lie within 1 meV of each other. Near Γ they part by 2αk, with a linear coefficient α of 0.06 eV Å along [1 0 0] and next to nothing across it. The spins keep mostly to one axis, along [1 0 0]. Their component along it makes up 98% of their squared length, with each direction of k weighted by its splitting squared. Rashba's pattern makes up 0% of the spins' squared length, with the same weights.", "Spins at the conduction edge: the band's two branches lie 19 meV apart. The edge lies 0.093 Å⁻¹ from Γ, where time reversal makes them meet, and 4.3 meV lower than the band there. Near Γ they part by 2αk, with a linear coefficient α of 0.10 eV Å along [0 0 1] and next to nothing across it. The spins keep mostly to one axis, along [0 0 1]. Their component along it makes up 95% of their squared length, with each direction of k weighted by its splitting squared. Rashba's pattern makes up 0% of the spins' squared length, with the same weights."]}, "run_times": {"this_property": ["r²SCAN+SOC single point with band energies (20 atoms, 16 k-points, with a search for the band edges over many further k-points): 2.6 min on 16 vCPUs (AMD EPYC)."]}}